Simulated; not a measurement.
{"formula": "YSc2Ga2", "space_group": "P4/mbm", "property": "magnetic ordering temperature, exchange couplings and magnons", "method": {"name": "r²SCAN linear response, with a classical Monte Carlo", "program": "The DFT code and UppASD 6.0.2"}, "notes": ["The spins are turned slightly, with all the electrons free to relax, and the energy is mapped on E = −Σ J e·e over pairs of unit vectors, so a positive J favours parallel spins.", "The response is on a k-mesh of 500 points, with 112 empty bands and a smearing of 0.1 eV.", "The Curie–Weiss temperature is much rougher than an ordering temperature, and can have the wrong sign where couplings compete.", "A coupling's neighbours are the number of such pairs that an atom of its first site has, on average."], "caution": "Some of these results are doubtful; see the notes after them.", "values": {"curie_temperature_K": 22, "mean_field_temperature_K": 39, "curie_weiss_temperature_K": 39, "model_keeps_the_order": true, "magnon_bandwidth_meV": 336, "mean_spins_with_what_they_induce_μB": {"Y": 0.14}, "chief_couplings": [{"pair": "Y–Y", "distance_Å": 3.32, "neighbours": 2, "J_meV": 4.48}, {"pair": "Y–Y", "distance_Å": 5.76, "neighbours": 4, "J_meV": 0.28}, {"pair": "Y–Y", "distance_Å": 6.65, "neighbours": 2, "J_meV": -1.61}, {"pair": "Y–Y", "distance_Å": 6.65, "neighbours": 8, "J_meV": 0.3}, {"pair": "Y–Y", "distance_Å": 8.14, "neighbours": 4, "J_meV": -0.15}, {"pair": "Y–Y", "distance_Å": 8.79, "neighbours": 8, "J_meV": 0.08}, {"pair": "Y–Y", "distance_Å": 8.79, "neighbours": 8, "J_meV": -0.03}, {"pair": "Y–Y", "distance_Å": 9.96, "neighbours": 2, "J_meV": 0.75}, {"pair": "Y–Y", "distance_Å": 13.29, "neighbours": 2, "J_meV": -0.25}, {"pair": "Y–Y", "distance_Å": 13.29, "neighbours": 24, "J_meV": 0.02}]}, "structure": {"cell": {"a": 8.143, "c": 3.32}, "sites": [["Y", "2a", 0, 0, 0], ["Sc", "4h", 0.141, 0.641, 0.5], ["Ga", "4g", 0.3374, 0.8374, 0]], "relaxed_in": "r²SCAN", "starting_structure": "a calculated one from the Alexandria database"}, "ground_state": {"method": "r²SCAN", "program": "dft", "energy_above_hull_meV_per_atom": 120, "magnetic_order": "ferromagnetic", "kind_of_order_is_decided_in_this_method": false}, "notes_on_the_results": {"notes": ["No d or f shell in it has a moment of over 0.25 μB, so the model takes the atoms with the largest moments for its spins. Such moments needn't act as rigid spins, so its temperatures may be far off.", "In this calculation it is a metal.", "All of one atom's couplings add up to: Y +10.2 meV. The model fades them out between 7 and 14 Å, and each sum is of the faded ones, though the chief couplings are given whole.", "In the model this order is stable against every small turn, so no spiral, canting or other order lies lower.", "Moments this small change their size as they turn, which the model leaves out, so the temperatures may be wrong by a factor of two or more.", "The magnons are from linear spin-wave theory without anisotropy, and the stiffness D of ħω = Dq² is 472 meV Å², the geometric mean of three principal values that run from 420 to 590. That is an exchange stiffness A of 0.25 pJ/m. But the long waves depend too much on distant couplings for that to be given as a value. The higher magnons would be broadened by the electrons' spin flips. The model holds these small moments at a fixed size, so its magnons may be far off.", "The remaining notes are on the crystal's structure and ground state.", "The magnetic order is undecided, since the lowest states are too close to rank with confidence. DFT often gives a metal weak moments that the real one lacks, so this one's may not be real."]}, "run_times": {"this_property": ["r²SCAN single point (10 atoms, 72 k-points, spin-polarised, light settings): 13 s on 4 vCPUs (Intel Xeon).", "r²SCAN single point with exchange couplings (10 atoms, 500 k-points, spin-polarised): 24 min on 16 vCPUs (Intel Xeon).", "UppASD, classical Heisenberg Monte Carlo temperature scan with the model's ground state and spin waves (2 spins and 108 couplings per cell, supercells of some thousands of spins): 21 s on 16 vCPUs (AMD EPYC).", "Together these used 6.5 vCPU-hours."]}}